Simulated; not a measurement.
{"material": "amorphous Hf₆₅Mg₃₅ oxide", "family": "amorphous high-κ oxides", "design": {"base": "Hf", "second": "Mg", "second_percent": 35, "third": null, "third_percent": 0, "fourth": null, "fourth_percent": 0, "nitrogen": 0}, "nominal_atomic_percent": {"Hf": 24.53, "Mg": 13.21, "O": 62.26}, "method": "One cell of this glass, which learned potentials quenched from the melt and DFT then relaxed. One cell's values scatter about the glass's. Springs kept the hot anions from pairing. So fast a quench leaves more disorder than a real glass has, and the composition may really crystallise or unmix. VASP then calculated the cells in r²SCAN+rVV10 at one k-point, without spin. A cell counts as relaxed if no force is over 0.15 eV/Å. A learned potential proposes how the ions follow a strain or a field, and directions in which it slides are pinned. That can leave one cell's modulus a fifth too high. The moduli are Voigt's averages, an upper bound. Neighbours are counted within 1.32 times the cation's usual distance to its three nearest anions, and their means are over the cations. The mean bond length averages each kind of bond's median. The formation energy is from the elements' crystals and molecules, whose runs had their own cutoff and k-meshes, with no correction. The electrons' responses are plain r²SCAN's. The spectrum is of independent electrons on a finer mesh, with the empty bands raised by HSE06's shift. Tauc's line is fitted where α is 30,000 to 200,000 per cm, and no gap is given where it ends well below the cells' lowest transitions. The index is at 633 nm, from ε∞ in a finite field, with that spectrum's dispersion.", "check_against_measurements": {"summary": "Against measurements on dense films and bulk glasses of oxides and oxynitrides, this method's mean error, and its root-mean-square error in a change, were: density 1% low and 5% (45 cases); Young's modulus 18% low and 21% (29 cases); index 1% high and 3% (34 cases); dielectric constant κ 3% low and 37% (76 cases); Tauc gap 13% low and 23% (31 cases, and 1 with no value). Over amorphous materials of all sorts, they were 1% high and 2% for 50 bond lengths, and 1% high and 13% for 53 coordination numbers. No formation energy or thermal conductivity was compared.", "properties": {"density": {"bar": "met", "least_change_taken_as_resolved": "12%"}, "Young's modulus": {"bar": "missed, with an error in a change of 21% (23% among films), against a bar of 11% and 64% for predicting no change", "least_change_taken_as_resolved": "26%"}, "refractive index": {"bar": "missed, with an error in a change of 4.1% among films, against a bar of 3.5% and 19% for predicting no change", "least_change_taken_as_resolved": "7%"}, "dielectric constant κ": {"bar": "missed, with an error in a change of 37% (45% among films), against a bar of 15% and 90% for predicting no change", "least_change_taken_as_resolved": "57%"}, "Tauc gap": {"bar": "missed, with an error in a change of 23%, against a bar of 9% and 39% for predicting no change", "least_change_taken_as_resolved": "26%"}, "mean bond length": {"bar": "missed, with an error in a change of 2.7% among films, against a bar of 2% and 22% for predicting no change", "least_change_taken_as_resolved": "4%"}, "mean coordination number": {"bar": "missed, with an error in a change of 13% (15% among films), against a bar of 10% and 69% for predicting no change", "least_change_taken_as_resolved": "17%"}}}, "atoms_in_the_cell": {"Hf": 24, "Mg": 13, "O": 61}, "density_g_per_cm3": 7.851, "youngs_modulus_gpa": 141.615, "mean_coordination": 5.865, "mean_bond_length_angstrom": 2.087, "formation_energy_ev_per_atom": -3.52, "bulk_modulus_gpa": 123.797, "shear_modulus_gpa": 54.078, "failures": [], "structure_from_the_learned_potential": {"cubic_cell_side_angstrom": 10.573, "positions_angstrom": {"Hf": [[8.487, 3.961, 6.229], [7.077, 7.024, 5.159], [8.016, 7.041, 0.629], [2.577, 7.957, 9.977], [4.535, 4.408, 5.371], [6.704, 0.374, 8.179], [4.628, 1.533, 2.554], [3.59, 0.966, 8.554], [1.659, 4.108, 3.144], [1.26, 2.812, 6.637], [7.561, 7.846, 8.273], [10.51, 7.166, 6.377], [10.163, 5.135, 8.854], [4.895, 9.466, 5.03], [7.481, 9.715, 2.449], [5.172, 7.023, 2.326], [1.654, 9.909, 5.785], [3.794, 3.964, 0.356], [7.056, 4.293, 3.266], [2.993, 5.431, 7.995], [8.97, 10.252, 5.764], [0.983, 1.972, 0.467], [2.621, 9.247, 2.426], [10.272, 9.487, 0.869]], "Mg": [[6.407, 4.915, 8.298], [1.273, 1.278, 3.476], [5.187, 9.806, 0.217], [6.869, 2.001, 0.456], [2.869, 6.998, 5.217], [9.639, 4.104, 1.363], [10.444, 7.348, 3.251], [10.071, 9.544, 8.704], [6.5, 1.911, 5.175], [9.375, 2.202, 8.881], [4.562, 8.658, 7.794], [0.943, 6.038, 0.954], [8.934, 1.755, 2.991]], "O": [[7.588, 1.038, 6.475], [4.271, 5.525, 1.46], [1.672, 6.142, 9.701], [6.358, 8.475, 3.816], [7.017, 6.432, 9.606], [6.117, 9.12, 9.019], [9.605, 7.09, 8.212], [10.507, 0.691, 9.88], [4.886, 0.339, 7.041], [5.654, 5.846, 4.116], [9.872, 2.467, 6.952], [3.861, 7.143, 8.737], [3.863, 8.079, 3.683], [4.296, 6.015, 6.463], [2.926, 5.172, 4.234], [1.161, 2.941, 4.699], [7.719, 1.53, 9.384], [5.443, 3.161, 3.881], [8.184, 5.396, 4.591], [3.362, 9.714, 9.163], [2.001, 0.965, 7.056], [8.14, 2.895, 4.46], [0.134, 9.249, 6.898], [3.337, 8.829, 6.201], [8.427, 4.193, 8.356], [0.837, 8.858, 9.859], [5.258, 1.044, 9.585], [1.159, 0.109, 1.757], [0.106, 2.571, 2.301], [8.854, 8.121, 5.289], [4.507, 4.475, 9.14], [6.115, 8.517, 6.395], [0.171, 5.447, 2.736], [8.739, 8.667, 10.147], [3.82, 10.559, 1.569], [5.352, 0.611, 4.229], [3.262, 3.563, 6.696], [8.049, 0.142, 4.069], [10.295, 3.351, 10.189], [1.065, 7.986, 4.697], [1.857, 4.226, 1.063], [6.3, 0.502, 1.604], [2.82, 2.418, 2.612], [7.955, 3.199, 1.803], [0.093, 0.343, 4.841], [10.071, 5.191, 6.476], [1.262, 4.172, 8.151], [8.972, 0.262, 1.635], [1.747, 6.626, 6.878], [7.243, 6.272, 6.997], [9.633, 5.808, 0.241], [5.226, 2.879, 1.148], [9.042, 8.231, 2.166], [3.73, 8.113, 1.045], [8.371, 9.675, 7.725], [6.377, 8.331, 1.221], [1.104, 7.968, 1.715], [6.332, 3.771, 6.398], [7.05, 5.921, 2.004], [2.702, 2.199, 9.996], [2.698, 10.467, 4.108]]}}, "structure_relaxed_by_dft": {"cubic_cell_side_angstrom": 10.565, "positions_angstrom": {"Hf": [[8.466, 3.966, 6.227], [7.078, 7.016, 5.141], [8.004, 7.041, 0.629], [2.587, 7.951, 9.962], [4.521, 4.406, 5.362], [6.71, 0.378, 8.177], [4.628, 1.528, 2.545], [3.59, 0.974, 8.545], [1.649, 4.112, 3.137], [1.267, 2.799, 6.631], [7.549, 7.834, 8.252], [10.494, 7.168, 6.369], [10.162, 5.128, 8.845], [4.895, 9.462, 5.036], [7.474, 9.708, 2.447], [5.158, 7.019, 2.326], [1.653, 9.901, 5.776], [3.781, 3.951, 0.356], [7.035, 4.29, 3.259], [2.989, 5.426, 7.983], [8.974, 10.266, 5.763], [0.993, 1.978, 0.484], [2.614, 9.235, 2.431], [10.267, 9.488, 0.869]], "Mg": [[6.403, 4.91, 8.304], [1.285, 1.279, 3.47], [5.19, 9.81, 0.207], [6.868, 2.01, 0.453], [2.867, 6.997, 5.227], [9.629, 4.096, 1.351], [10.416, 7.348, 3.26], [10.053, 9.516, 8.706], [6.486, 1.91, 5.18], [9.379, 2.195, 8.88], [4.561, 8.668, 7.796], [0.933, 6.048, 0.953], [8.925, 1.76, 2.994]], "O": [[7.594, 1.059, 6.479], [4.27, 5.498, 1.485], [1.68, 6.128, 9.695], [6.351, 8.466, 3.811], [7.007, 6.428, 9.594], [6.116, 9.119, 9.014], [9.596, 7.096, 8.204], [10.514, 0.682, 9.889], [4.894, 0.334, 7.027], [5.649, 5.838, 4.118], [9.872, 2.458, 6.946], [3.864, 7.14, 8.717], [3.86, 8.074, 3.695], [4.289, 6.018, 6.451], [2.916, 5.176, 4.23], [1.193, 2.925, 4.691], [7.738, 1.503, 9.399], [5.42, 3.155, 3.871], [8.182, 5.386, 4.575], [3.375, 9.712, 9.171], [2.012, 0.956, 7.056], [8.118, 2.889, 4.456], [0.129, 9.25, 6.893], [3.335, 8.829, 6.209], [8.417, 4.183, 8.352], [0.838, 8.836, 9.853], [5.262, 1.058, 9.57], [1.165, 0.115, 1.761], [0.098, 2.577, 2.305], [8.858, 8.112, 5.265], [4.498, 4.473, 9.137], [6.116, 8.491, 6.4], [0.167, 5.45, 2.739], [8.728, 8.665, 10.139], [3.833, 10.526, 1.567], [5.35, 0.611, 4.222], [3.261, 3.553, 6.689], [8.041, 0.133, 4.077], [10.303, 3.352, 10.173], [1.07, 7.997, 4.697], [1.841, 4.226, 1.057], [6.298, 0.517, 1.604], [2.804, 2.405, 2.553], [7.943, 3.201, 1.8], [0.103, 0.349, 4.825], [10.057, 5.19, 6.485], [1.263, 4.168, 8.134], [8.968, 0.268, 1.645], [1.736, 6.622, 6.875], [7.253, 6.245, 6.976], [9.619, 5.809, 0.241], [5.224, 2.878, 1.143], [9.017, 8.227, 2.159], [3.706, 8.073, 1.058], [8.361, 9.66, 7.707], [6.359, 8.336, 1.214], [1.082, 7.977, 1.734], [6.319, 3.773, 6.388], [7.037, 5.931, 2.01], [2.704, 2.197, 9.983], [2.708, 10.467, 4.107]]}}, "run_times": ["melt and quench on the learned potential PET-MAD-S 1.6 (with VASP's single points, to correct its pressure), 6 runs (98 to 101 atoms): 6,382 to 13,821 s each on 4 vCPUs (AMD EPYC).", "r²SCAN+rVV10 relaxation in VASP, 6 runs (98 to 101 atoms): 310 to 596 s each on 16 vCPUs (AMD EPYC).", "r²SCAN response to a field in VASP, 4 runs (98 to 101 atoms): 1,169 to 1,571 s each on 16 vCPUs (AMD EPYC).", "r²SCAN+rVV10 force constants in VASP, 4 runs (98 to 101 atoms): 582 to 881 s each on 16 vCPUs (AMD EPYC).", "r²SCAN+rVV10 elastic constants in VASP, 6 runs (98 to 101 atoms): 751 to 1,310 s each on 16 vCPUs (AMD EPYC).", "HSE06 levels in VASP, 4 runs (98 to 101 atoms): 106 to 238 s each on 16 vCPUs (AMD EPYC, Intel Xeon).", "r²SCAN optical spectrum in VASP, 4 runs (98 to 101 atoms): 495 to 760 s each on 16 vCPUs (AMD EPYC, Intel Xeon)."]}